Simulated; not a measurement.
{"formula": "BaGa2Bi2", "space_group": "I4/mmm", "property": "optical response and colour of a metal", "method": {"name": "r²SCAN+rVV10", "program": "dft", "known_error": "In our tests on 21 metals, its reflectance near 633 nm missed the measured one by 4 percentage points in the median, but by 19 to 28 in copper, TiN and AuAl₂, and in an earlier test by 38 in VN."}, "notes": ["The spectrum is that of independent particles, without local fields or spin–orbit coupling. The free electrons' damping isn't calculated, but taken as 0.1 eV. The transitions between bands are smeared by 0.1 eV, and their lifetimes, which would smooth peaks and dips, are left out.", "A reflectance is a flat surface's at normal incidence, and the colour is that of its mirror reflection in daylight. They and ε are means over polarisations. The film is free-standing and has that mean ε, and the sunlight is AM1.5G. The sphere is far smaller than the wavelength, and a value for a range is a mean over photon energy. The dip is the lowest clear local minimum from 390 to 750 nm, and its place is only rough.", "The lowest plasmon is taken as the first energy at which ε₁ rises through zero with an ε₂ under 2, or under 5 if that zero is sharp. The strongest peak of energy loss can lie far higher. Over 8 eV ε₁ often grazes zero, so the plasmon can be many eV wide, and another zero could have counted. Its energy hasn't been tested against measurement."], "caution": "The crystal's structure or ground state is in some doubt; see the notes after the results.", "values": {"unscreened_plasma_energy_of_free_electrons_eV": 5.43, "least_unscreened_plasma_energy_over_polarisations_eV": 1.08, "polarisation_of_plasmon_and_onset": "across c", "lowest_plasmon_eV": 11.02, "interband_onset_eV": null, "reflectance_percent": {"450 nm": 59, "550 nm": 55, "633 nm": 47, "650 nm": 45}, "permittivity_at_633_nm": {"ε1": 11, "ε2": 14}, "dip_in_reflectance": {"wavelength_nm": 660, "reflectance_percent": 45}, "interband_ε2": {"0.5 eV": 18, "0.75 eV": 24, "1 eV": 23, "1.25 eV": 20, "1.5 eV": 10, "2 eV": 15, "3 eV": 19, "5 eV": 5.8}, "colour_CIELAB": {"L*": 78, "a*": -4, "b*": -5, "C*": 6}, "sunlight_absorbed_by_an_opaque_piece_percent": 40, "daylight_through_a_10_nm_film_percent": 21, "width_of_hyperbolic_range_eV": 0.56, "absorption_of_a_small_sphere_in_water_um2_per_um3": {"400 to 700 nm": 11, "700 to 1350 nm": 4.5}, "mean_interband_ε2_from_800_to_2500_nm": 20}, "structure": {"cell": {"a": 5.436, "c": 9.873}, "sites": [["Ba", "2a", 0, 0, 0], ["Ga", "4e", 0, 0, 0.3709], ["Bi", "4d", 0, 0.5, 0.25]], "relaxed_in": "r²SCAN+rVV10", "starting_structure": "a calculated one from the Alexandria database"}, "ground_state": {"method": "r²SCAN+rVV10", "program": "dft", "energy_above_hull_meV_per_atom": 101, "magnetic_order": "none"}, "notes_on_the_results": {"notes": ["The free electrons' plasma energy is 5.43 eV (6.6 across c and 1.1 along c). The plasmon is given for light polarised across c, where the crystal conducts best. That polarisation's ε₁ first rises through zero at 1.85 eV, but with an ε₂ of 12 that is too damped to count as a plasmon. The lowest zero that is sharp, or has little loss, is the plasmon at 11.02 eV.", "Up to 8 eV, the mean ε₂ of the transitions between bands has local peaks of 24 at 0.8 eV and 24 at 2.4 eV. For light polarised across c, the ε₂ of the transitions between bands is already over 1 at 0.3 eV, the lowest energy that is looked at, so no onset is given. A clear window, in which it stays under 1 just above the plasmon, is looked for only where the plasmon lies under 5 eV.", "Between 0.5 and 5 eV, a small sphere of it in water absorbs with its most prominent peak at 1.76 eV, where its cross-section for each volume is 13 μm² per μm³ and ε is −4.1 + 10i for the polarisation that absorbs most. By 5 eV that cross-section has risen further, to 82. The sphere's plasmon needs ε₁ near −3.5 and a small ε₂.", "From 0.34 eV to 0.90 eV the crystal is hyperbolic: ε₁ is negative for one polarisation and positive for another, and in both larger in size than ε₂. The loss matters least at 0.52 eV, where ε is −128 + 54i across c and 15 + 6.4i along c. Its lower end is set by the positive ε₁, and just beyond it ε is 10 + 10i along c. Its upper end is set by the negative ε₁, and just beyond it ε is −37 + 37i across c. The next widest such range is from 1.24 to 1.63 eV.", "The remaining notes are on the crystal's structure and ground state.", "The crystal lies 101 meV per atom above another structure of this formula, one built by analogy with a form of BaGa₂Sb₂, in space group Pnma.", "Spin–orbit coupling takes the ground state's density of states at the Fermi level from 0.30 to 0.37 per eV per atom."]}, "run_times": {"this_property": ["r²SCAN+rVV10 single point with independent-particle optics (5 atoms, 432 k-points, 81 bands, k·p interpolation between the k-points): 65 s on 4 vCPUs (Intel Xeon)."]}}